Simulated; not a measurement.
{"formula": "NbAu2", "space_group": "P6/mmm", "property": "relaxed structure and ground state", "method": {"name": "AM05", "program": "VASP 6.6.1", "in_general": "The crystal is relaxed with density functional theory in VASP, a plane-wave PAW code, using AM05, a GGA functional, with spin. DFT starts from a learned potential's guess (PET-MAD or PET-OMat) where that lies near the starting structure, and from the starting structure too where the guess goes far. A few collinear magnetic orders are tried wherever a moment survives, and the relaxation keeps the starting symmetry unless such an order lowers it. All this is at 0 K, for perfectly ordered crystals, without zero-point energy, spin–orbit coupling, a Hubbard U or long-range dispersion forces. VASP gives the energies, forces and stresses, and our own optimiser moves the atoms and the cell, with the stress corrected for the finite cutoff."}, "structure": {"cell": {"a": 4.614, "c": 2.724}, "sites": [["Nb", "1a", 0, 0, 0], ["Au", "2d", "1/3", "2/3", 0.5]], "relaxed_in": "AM05", "starting_structure": "a measured one from the Crystallography Open Database", "before_relaxation": {"space_group": "P6/mmm", "cell": {"a": 4.61, "c": 2.72}, "sites": [["Nb", "1a", 0, 0, 0], ["Au", "2d", "1/3", "2/3", 0.5]]}}, "values": {"volume_Å3_per_atom": 16.74, "density_g_per_cm3": 16.1, "formation_energy_eV_per_atom": -0.192, "band_gap_eV": 0.0, "magnetic_order": "none"}, "measured": ["Measured at an unlisted temperature: a = 4.610 Å and c = 2.720 Å (Naturwissenschaften 47, 512, 1960; COD 1510446). The relaxed volume is 0.3% larger."], "notes_on_the_results": {"notes": ["Relaxed NbAu₂: space group P6/mmm, 3 atoms in the primitive cell, 16.74 Å³ per atom, 16.10 g/cm³", "Neighbours: Nb has 2 Nb at 2.72 Å and 12 Au at 2.99 Å. Au has 5 Au (3 at 2.66 and 2 at 2.72 Å) and 6 Nb at 2.99 Å.", "Formation energy: −0.192 eV per atom, from bcc Nb (space group Im-3m) and fcc Au (space group Fm-3m).", "Magnetism: no moments. No lower state came from starting with parallel spins.", "Band gap (AM05): none, so it is a metal. The density of states at the Fermi level, averaged over about 0.1 eV, is 0.29 per eV per atom."]}, "run_times": {"this_calculation": ["VASP, AM05 single point, 3 runs (3 atoms, light settings): from 16 s (112 k-points, spin-polarised) to 24 s (588 k-points, spin-polarised) on 16 vCPUs, summing to 57 s.", "The learned potential PET-OMat, finite-difference Hessian to precondition DFT's relaxation, 2 runs (3 atoms): 8 s each on 4 vCPUs (AMD EPYC).", "VASP, AM05 relaxation, 2 runs (3 atoms): 40 s (539 k-points, 4 steps) and 75 s (2,880 k-points, 3 steps) on 16 vCPUs.", "VASP, AM05 single point with band energies (3 atoms, 1,134 k-points, bands at 204 k-points): 30 s on 16 vCPUs (AMD EPYC).", "Together these used 55 vCPU-minutes."]}}